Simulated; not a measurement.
{"formula": "Co2ZnB", "space_group": "C2/m", "property": "magnetic moments under pressure", "method": {"name": "r²SCAN, from cells of slightly less and more volume with the shape and atoms relaxed, at 0 K", "program": "dft", "known_error": "In our tests of r²SCAN on three strongly magnetic metals, the net moment's fall with pressure was within 12% of the measured one in two of them, but three times too small in YFe₂, and in 29 crystals whose d ln m/d ln V was 1 or more, another meta-GGA found no magnetic order in half, and typically differed by a factor of two in the rest."}, "notes": ["The remaining notes are on the crystal's structure and ground state.", "r²SCAN puts the magnetic metals Cr, Fe and Co too low in energy beside many of their compounds, so one that has been made can seem unstable, most of all where that element is among its competing phases.", "r²SCAN can give a metal moments that are too large, or that the real one lacks, and can choose the wrong order."], "values": {"log_moment_slope_with_log_volume": 1.41, "hydrostatic_bulk_modulus_GPa": 189}, "structure": {"cell": {"a": 9.645, "b": 2.762, "c": 5.961, "beta": 94.83}, "sites": [["Co", "4i", 0.0437, 0, 0.3077], ["Co", "4i", 0.2297, 0, 0.6593], ["Zn", "4i", 0.3711, 0, 0.0311], ["B", "4i", 0.4107, 0, 0.4404]], "relaxed_in": "r²SCAN", "starting_structure": "a calculated one from the Alexandria database"}, "ground_state": {"method": "r²SCAN", "program": "dft", "energy_above_hull_meV_per_atom": 42, "magnetic_order": "antiferromagnetic"}, "notes_on_the_results": {"notes": ["With 2% less and more volume (steps of 0.02 in ln V), and the shape and atoms relaxed, in the same magnetic order, the pressure changes by +3.95 and −3.60 GPa, which is a bulk modulus of 189 GPa. Each 1% of volume changes a by 0.27%, b by 0.36% and c by 0.38%, and the angles too.", "The integral of the spin density's size, which is 0.65 μB per atom, changes by −2.89% when squeezed and by +2.75% when stretched, so d ln m/d ln V is 1.41."]}, "run_times": {"this_property": ["r²SCAN relaxation in a fixed cell, 7 runs (16 atoms, 576 k-points, spin-polarised): from 59 s (2 steps) to 1.8 min (4 steps) on 16 vCPUs (AMD EPYC), summing to 10 min."]}}